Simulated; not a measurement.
{"formula": "Ba2IrO5", "space_group": "Pnma", "property": "Mössbauer parameters", "of": {"nucleus": "193Ir"}, "method": {"name": "r²SCAN", "program": "dft", "known_error": "These runs use the DFT code's usual PAW data, as the ground state did."}, "notes": ["The hyperfine field rests on the calculated magnetic order, leaves out its orbital and dipolar parts, which can be as large, and isn't given as a value. It has hardly been tested at this nucleus, and may be several times off.", "Spin–orbit coupling is left out, which can move the gradients at and beside Ir. In our tests it moved some heavy elements' by next to nothing, and Bi's in Bi₂Se₃ by over half.", "The gradients are those of the magnetic state, whose order, uneven filling of the orbitals or slight distortion can give a site a gradient or an asymmetry that the structure's symmetry forbids.", "The gradient at Ir depends on how its open d shell is filled, which spin–orbit coupling, left out here, can change. In our tests on four salts of Fe with nearly degenerate d orbitals, the splittings were mostly 1.6 to 3 times too large.", "The remaining notes are on the crystal's structure and ground state.", "With spin–orbit coupling a gap in r²SCAN is usually too narrow, so it needn't be nearer the real one than the gap without.", "The magnetic orders were compared without spin–orbit coupling, which is strong on Ir, and can change which is lowest.", "r²SCAN can choose the wrong magnetic order, or give one to a crystal that really has none."], "caution": "The crystal's structure or ground state is in some doubt; see the notes after the results.", "structure": {"cell": {"a": 7.348, "b": 5.684, "c": 11.553}, "sites": [["Ba", "4c", 0.0165, 0.25, 0.2128], ["Ba", "4c", 0.3358, 0.25, 0.9202], ["Ir", "4c", 0.3307, 0.25, 0.5637], ["O", "4a", 0, 0, 0], ["O", "4c", 0.2077, 0.25, 0.4127], ["O", "4c", 0.4752, 0.25, 0.6985], ["O", "8d", 0.1803, 0.0092, 0.6182]], "relaxed_in": "r²SCAN", "starting_structure": "a calculated one from the Alexandria database"}, "values": {"sites": {"Ir": {"isomer_shift_mm_per_s": 0.84, "quadrupole_splitting_mm_per_s": -3.28, "Vzz_1e21_V_per_m2": -21.3, "asymmetry": 0.02, "Vzz_axis": "towards a neighbouring O", "contact_hyperfine_field_T": null}}}, "ground_state": {"method": "r²SCAN", "program": "dft", "energy_above_hull_meV_per_atom": 0, "magnetic_order": "antiferromagnetic"}, "notes_on_the_results": {"notes": ["The parameters are for atoms at rest. Velocities are for the γ ray of 73 keV. The splitting has the sign of eQVzz, for the ground level's tabulated quadrupole moment Q of +751 mb (Stone, IAEA, INDC(NDS)-0833, 2021).", "At Ir the calculation gives a contact hyperfine field of size 85.9 T.", "By Löwdin's projections in the DFT code, Ir's d orbitals hold 6.58 electrons, and dxy + dx²−y² − (dxz + dyz)/2 − dz² is −0.03, with z along the axis of Vzz. These counts move charge from anions to cations, so they compare only between sites with like neighbours, and to about 0.03 electron. A positive imbalance makes Vzz more positive, but uneven p orbitals, which aren't counted, often outweigh it.", "The isomer shift is against Ir metal, from the density at the nucleus by a straight line that is fitted to the measured shifts of 7 sites. So few sites make the known error itself unsure, and five of them are complex ions, which we calculated in salts of our own choice.", "The remaining notes are on the crystal's structure and ground state.", "The ground state's band edges weren't searched for again with spin–orbit coupling, so its gap with that may be too wide.", "Without a U, the gap in r²SCAN of a compound with moments on an open d shell can be several times too narrow."]}, "run_times": {"this_property": ["r²SCAN single point with electric field gradients (32 atoms, 80 k-points, spin-polarised): 6.0 min on 4 vCPUs (Intel Xeon).", "r²SCAN single point (32 atoms, 80 k-points, spin-polarised): 61 s on 16 vCPUs (AMD EPYC).", "Together these used 40 vCPU-minutes."]}}